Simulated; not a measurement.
{"formula": "Zr2Cu", "space_group": "I4/mmm", "property": "dilute substitutional solute", "of": {"solute": "Al"}, "method": {"name": "r²SCAN supercell, relaxed in a fixed cell and corrected for its strain", "program": "dft", "known_error": "In pure non-magnetic metals, plain r²SCAN missed 22 measured heats of solution by 0.13 eV on average and up to 0.5, 32 changes of volume by 0.6 Å³ and up to 3.8, with transition metals' the worst, and 18 bindings with a vacancy by 0.07 eV and up to 0.2, and all three heats at saturation were 0.3 to 0.7 eV too high; no compound was checked."}, "notes": ["One atom of Al took the place of one of Cu or Zr in a supercell of 54 atoms that repeats every 9.7 Å, and the atoms were relaxed in the fixed cell. Each of two unlike sites was calculated."], "caution": "The crystal's structure or ground state is in some doubt; see the notes after the results.", "values": {"replaces": "Cu", "heat_of_solution_from_its_element_eV": -0.61, "chemical_potential_of_the_replaced_atom_for_that_heat_from_its_element_eV": -0.38, "heat_of_solution_at_saturation_eV": 0.6, "change_of_volume_Å3_per_solute_atom": 5.9}, "structure": {"cell": {"a": 3.218, "c": 11.191}, "sites": [["Zr", "4e", 0, 0, 0.3463], ["Cu", "2a", 0, 0, 0]], "relaxed_in": "r²SCAN", "starting_structure": "a measured one from the Crystallography Open Database"}, "ground_state": {"method": "r²SCAN", "program": "dft", "energy_above_hull_meV_per_atom": 0, "magnetic_order": "none"}, "notes_on_the_results": {"notes": ["Its heat of solution on Cu is −0.61 eV, counted from fcc Al (space group Fm-3m), so dissolving it gives off heat. That is for the growth of the host that favours the solute most, with a chemical potential, counted from the element at 0 K, of −0.38 eV for Cu, in equilibrium with elemental Zr. The heat would be −0.44 eV on Zr, in the growth that favours each. So those differences needn't be site preferences. The Al prefers the site of Cu to that of Zr by 0.23 eV where the host is grown poorest in Cu, and the site of Cu to that of Zr by 0.05 eV where it is poorest in Zr. At saturation the heat on Cu is 0.60 eV, with chemical potentials, counted from the elements at 0 K, of −1.16 eV for Al and −0.33 eV for Cu, in equilibrium with solid Zr₄Al₃ from the Materials Project and solid Zr₃Al from the Materials Project. The higher the heat at saturation, the less dissolves.", "With the Al on Cu, relaxing moves the nearest atoms: 8 Zr by 0.05 Å outwards; 4 Cu by 0.10 Å inwards. The Al stays on the site, and as nearest neighbours has 8 Zr at 2.90 Å and 4 Cu at 3.12 Å. By the cell's stress and the host's bulk modulus, each atom of Al would swell the crystal by 5.9 Å³, or 30% of a mean atom's volume. This state has no moments, and no run started with one on the solute.", "On Zr the Al would change the volume by −8.8 Å³, and has 4 Cu at 2.69 Å and 8 Zr at 3.04 to 3.18 Å.", "No site between the atoms was calculated. Each cell was relaxed again after the Al had been pushed 0.3 Å off its place, so that no symmetry could hold it. That gained no more than 0.02 eV. A lower form may still have been missed. Zero-point motion and the entropy of vibrations are left out.", "The remaining notes are on the crystal's structure and ground state.", "Learned potentials relaxed some other structures of this formula and put them higher, and DFT didn't calculate them, so one may still be lower."]}, "run_times": {"this_property": ["Choice of a supercell: 4 s on 16 vCPUs (AMD EPYC).", "r²SCAN single point, 3 runs (3 atoms, 2,700 k-points): 9 to 13 s each on 4 vCPUs (AMD EPYC), summing to 32 s.", "r²SCAN single point, 4 runs (54 atoms): from 35 s (3×3×3 k-mesh, spin-polarised) to 1.8 min (150 k-points) on 16 vCPUs (AMD EPYC), summing to 4.4 min.", "r²SCAN relaxation in a fixed cell, 6 runs (54 atoms, 3×3×3 k-mesh): from 29 s to 2.0 min (both of those: 5 steps) on 16 vCPUs (AMD EPYC), summing to 6.2 min.", "Together these used 2.9 vCPU-hours.", "Its runs, timed or not, include those on the perfect crystal, but not any shared ones behind its elements' energies and its competing phases."]}}